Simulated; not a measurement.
{"formula": "LaPdSn3", "space_group": "I4mm", "property": "Mössbauer parameters", "of": {"nucleus": "119Sn"}, "method": {"name": "r²SCAN", "program": "dft", "known_error": "In our tests its isomer shifts missed 27 measured ones by 0.12 mm/s on average, and its splittings were typically a quarter off, and too large for tin(II)."}, "notes": ["The parameters are for atoms at rest. Velocities are for the γ ray of 23.87 keV. The splitting has the sign of eQVzz, for the excited level's tabulated quadrupole moment Q of −132 mb (Stone, IAEA, INDC(NDS)-0833, 2021). A site's number counts its element's sites in the structure's order.", "The isomer shift is against CaSnO₃ or SnO₂, from the density at the nucleus by a straight line that is fitted to the measured shifts of 27 sites. How well it ranks similar crystals hasn't been tested.", "Spin–orbit coupling is left out, which can move the gradients at and beside Sn. In our tests it moved some heavy elements' by next to nothing, and Bi's in Bi₂Se₃ by over half."], "structure": {"cell": {"a": 4.884, "c": 10.788}, "sites": [["La", "2a", 0, 0, 0], ["Pd", "2a", 0, 0, 0.332], ["Sn", "2a", 0, 0, 0.5714], ["Sn", "4b", 0, 0.5, 0.2372]], "relaxed_in": "r²SCAN", "starting_structure": "a calculated one from the Open Quantum Materials Database"}, "values": {"sites": {"Sn1": {"isomer_shift_mm_per_s": 2.01, "quadrupole_splitting_mm_per_s": 0.48, "Vzz_1e21_V_per_m2": -5.76, "asymmetry": 0, "Vzz_axis": "along c (towards a neighbouring Pd)"}, "Sn2": {"isomer_shift_mm_per_s": 2.17, "quadrupole_splitting_mm_per_s": -1.39, "Vzz_1e21_V_per_m2": 16.8, "asymmetry": 0.1, "Vzz_axis": "at right angles to c"}}, "mean_isomer_shift_mm_per_s": 2.12}, "ground_state": {"method": "r²SCAN", "program": "dft", "energy_above_hull_meV_per_atom": 52, "magnetic_order": "none"}, "notes_on_the_results": {"notes": ["By Löwdin's projections, Sn1's valence shell holds 1.41 s and 2.77 p electrons, of which the p orbital along the axis of Vzz holds 0.97 electrons, and the two across it 0.90 each on average; Sn2's valence shell holds 1.47 s and 2.66 p electrons, of which the p orbital along the axis of Vzz holds 0.74 electrons, and the two across it 0.96 each on average. These counts move charge from anions to cations, so they compare only between sites with like neighbours, and to about 0.03 electron. In our tests such counts followed large changes of a gradient, but not always those of about 10%. In a few test crystals an s electron was worth about +3.6 mm/s of shift, and a p electron −0.4.", "The remaining notes are on the crystal's structure and ground state.", "Another structure of this formula, one from OQMD in space group Cmmm, lies 52 meV per atom below the crystal."]}, "run_times": {"this_property": ["r²SCAN single point with electric field gradients, 2 runs (5 atoms): 23 s (1,600 k-points) and 39 s (3,200 k-points) on 4 vCPUs (Intel Xeon).", "r²SCAN single point (5 atoms, 800 k-points): 33 s on 4 vCPUs (Intel Xeon).", "Together these used 6.3 vCPU-minutes."]}}